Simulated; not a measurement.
{"material": "amorphous Si₈₉Al₁₁ oxynitride with 65% N", "nominal_atomic_percent": {"Al": 4.46, "N": 38.66, "O": 20.82, "Si": 36.06}, "how_its_cells_were_made": "The learned potential PET-MAD-S 1.6 cooled 6 melts of about 100 atoms (starting temperature 3600 to 4100 K) at 80 to 89 K/ps, with its pressure corrected to DFT's, to 45% of their starting temperature, and then to 300 K in a few ps. VASP, in r²SCAN+rVV10 without spin, then relaxed each glass's atoms and volume at 0 K. Springs kept the hot anions from pairing. So fast a quench leaves more disorder than a real glass has, and the composition may really crystallise or unmix.", "cell": "Number 4 of 6. One cell's values scatter about the glass's.", "atoms_in_the_cell": {"Al": 4, "N": 38, "O": 21, "Si": 36}, "structure": {"method": "A learned potential's quench, last relaxed in r²SCAN+rVV10 by our DFT code.", "cubic_cell_side_angstrom": 10.325, "positions_angstrom": {"Al": [[2.04, 6.37, 6.54], [2.99, 4.95, 9.09], [7.1, 3.18, 2.28], [2.74, 3.55, 2.27]], "N": [[9.89, 6.1, 3.5], [5.12, 1.19, 4.0], [8.72, 4.21, 2.04], [4.86, 7.08, 1.42], [3.95, 9.17, 9.85], [2.81, 7.88, 7.28], [3.2, 4.2, 0.57], [9.3, 3.5, 4.87], [1.27, 4.36, 3.31], [3.61, 3.4, 4.0], [3.43, 6.51, 9.75], [1.69, 0.32, 10.12], [1.11, 7.94, 9.49], [5.53, 2.37, 1.45], [1.49, 9.85, 5.38], [7.88, 6.71, 5.58], [7.22, 7.26, 2.75], [7.32, 8.67, 7.59], [3.73, 9.22, 4.85], [8.71, 0.33, 5.72], [4.94, 9.78, 2.25], [9.21, 6.93, 8.21], [6.48, 8.99, 4.79], [5.57, 3.99, 5.34], [9.69, 4.18, 7.69], [10.27, 5.36, 10.21], [7.96, 1.81, 3.19], [0.01, 1.03, 1.36], [9.21, 9.65, 9.53], [3.96, 4.32, 7.67], [3.92, 1.9, 9.29], [6.84, 8.77, 0.36], [7.23, 5.77, 0.45], [0.3, 5.91, 5.97], [9.34, 7.29, 1.1], [2.98, 1.67, 1.92], [1.79, 6.62, 1.57], [6.66, 5.55, 7.85]], "O": [[8.21, 2.15, 7.4], [8.57, 9.61, 2.38], [6.23, 0.6, 6.54], [5.45, 4.12, 9.83], [6.01, 4.77, 2.73], [6.82, 0.64, 9.07], [7.92, 3.61, 9.54], [5.84, 2.83, 7.69], [10.04, 1.96, 9.2], [10.18, 1.01, 3.89], [5.34, 6.49, 4.51], [1.86, 7.45, 4.07], [3.59, 5.41, 2.76], [9.73, 8.39, 4.84], [1.39, 3.39, 5.94], [2.97, 5.44, 5.35], [1.56, 5.47, 8.11], [3.88, 1.95, 6.32], [0.05, 9.2, 7.27], [1.86, 9.62, 2.54], [2.97, 0.09, 7.67]], "Si": [[0.57, 6.95, 0.46], [4.5, 3.03, 0.25], [9.74, 4.37, 3.38], [9.19, 0.75, 2.57], [7.5, 9.46, 9.24], [3.43, 6.09, 1.12], [4.63, 1.19, 2.32], [2.26, 4.09, 4.78], [5.1, 8.72, 0.85], [3.18, 0.3, 9.29], [7.72, 6.94, 7.32], [1.27, 6.24, 3.13], [5.55, 4.5, 6.98], [6.8, 1.51, 7.72], [2.21, 9.07, 4.03], [4.74, 5.01, 4.01], [6.81, 4.84, 9.46], [6.26, 6.2, 1.82], [4.66, 2.48, 4.98], [9.01, 2.95, 8.54], [1.71, 0.6, 1.53], [8.06, 8.3, 1.62], [8.9, 1.78, 4.65], [10.27, 5.55, 8.52], [10.27, 4.22, 6.12], [7.26, 9.72, 6.12], [6.73, 7.33, 4.41], [2.87, 7.9, 9.05], [8.89, 5.56, 0.94], [4.11, 2.64, 7.77], [2.83, 9.37, 6.41], [10.04, 8.43, 8.62], [9.52, 6.8, 5.0], [5.12, 9.78, 4.04], [10.32, 0.6, 10.03], [10.16, 9.67, 5.73]]}}, "density": {"method": "The volume that VASP's r²SCAN+rVV10 gave after the learned potential's quench.", "known_error": "It was 4% from the measured density (root mean square) in 45 oxide glasses and dense films.", "g_per_cm3": 3.0}, "thermal_conductivity": {"method": "Calculated by the harmonic theory of Allen and Feldman, in r²SCAN+rVV10 without spin, by our plane-wave PAW DFT code. That relaxed the cell's atoms again at its volume, to 0.003 eV/Å, and found its force constants by perturbation theory, at 500 eV and Γ. They were interpolated to 4×4×4 wavevectors, with the long-ranged forces of the Born charges. A mode's diffusivity sums its couplings to the others by the heat flux, and we gave that sum's delta function a Gaussian's standard deviation of 1.8 meV, which is four spacings of the lower half of the modes. The modes have Bose–Einstein statistics, and the structure is frozen at every temperature. Anharmonicity, the long free paths of sound waves, any electrons' heat and a film's interfaces are left out.", "known_error": "It usually reads low, and it failed its check on films. For about 55 bulk oxide glasses at room temperature, it gave a median 0.8 of the measured value, and 0.65 to 1.1 for eight in ten. About a quarter of those were measured as diffusivities, which we multiplied by our own heat capacities. For 19 oxide and nitride films the median was 0.8 too, but that range was 0.5 to 1.6, and it predicted the changes between one laboratory's films no better than assuming none. In–Zn and In–Ga–Zn oxides read 0.45 to 0.75, and no oxide of Hf or Zr could be checked. Other temperatures are nearly unchecked, and the cold values can be much lower still, as Si₃N₄'s was at 100 K.", "cautions": ["Some of these results are doubtful; see the notes after them."], "at_300_k_w_per_m_k": 1.33, "along_x_y_and_z_at_300_k_w_per_m_k": [1.17, 1.33, 1.5], "by_temperature_w_per_m_k": {"100 K": 0.477, "150 K": 0.781, "200 K": 1.02, "250 K": 1.2, "300 K": 1.33, "400 K": 1.52, "500 K": 1.63, "600 K": 1.7}, "notes_on_the_results": {"cautions": ["In this cell, halving or doubling the Gaussian changes the value at 100 K by 13%."]}}, "dielectric_response": {"method": "Perturbation theory in r²SCAN+rVV10 by our DFT code, on a shifted 2×2×2 mesh, with the ions' part from the harmonic modes at Γ. One soft mode can dominate that part in a cell.", "known_error": "These weren't themselves checked against measurements. In 356 oxide cells both constants were a median 2% above those of a method in VASP, whose static constant erred by about 25% against measured oxides. That one was 1.6 to 1.8 times too high for five of nine films with much La or Zr, and only 0.4 to 0.6 of the four highest measured constants, those of Nb₂O₅, SrTa₂O₆, LaLuO₃ and a bismuth borate.", "electronic_dielectric_constant": 3.57, "static_dielectric_constant": 7.78, "mean_born_charges_e": {"Al": 2.85, "N": -2.32, "O": -1.97, "Si": 3.28}}, "run_times": ["r²SCAN+rVV10 relaxation, perturbation theory with a field and Allen–Feldman sums in our DFT code (99 atoms): 318 s on 16 vCPUs (AMD EPYC)."]}